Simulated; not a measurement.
{"formula": "Rb2AmCl6", "space_group": "I4/m", "property": "effective masses", "method": {"name": "r²SCAN+rVV10 without spin–orbit coupling or phonons, as the bare bands' conductivity masses, averaged over each edge's carriers at 300 K", "program": "The DFT code and BoltzTraP2 26.3.1"}, "notes": ["A carrier's mass is the harmonic mean over directions.", "The distance to the next band is the least at one k-point, among the states within 0.1 eV of the edge.", "The masses are averaged over magnetic domains.", "The moments are held in their order, which a real crystal may have lost at 300 K. Another order, even of nearly the same energy, can halve or double a heavy mass.", "Values are capped at 50 mₑ. A heavier mass is only rough, and the interpolation's noise can make it far too light.", "The magnetic cell is 4 times as large as the crystal's primitive cell. That folds the bands, so the next band can be the same one, brought from another wavevector.", "In reality an actinide's 5f bands are much changed by spin–orbit coupling and by correlation, which are left out, so the figures for any edge that is made of them are only a rough guide.", "The remaining notes are on the crystal's structure and ground state.", "Nearly all the compounds of Am from which the hull is built are copies of like elements' compounds, so a missing competing phase is likelier than usual.", "A partly filled 5f shell has several states in r²SCAN, and a calculation can end in one that is up to 0.1 eV per atom above the lowest, with another gap and another ranking of the magnetic orders. An order of the 5f electrons can distort a crystal far more here than it really does: in our tests it strained a cubic one by 3.5%. In our tests against measurement, r²SCAN bound trivalent americium too weakly, by about 0.8 eV for each Am atom, and tetravalent by 0.4. So it can make americium divalent where it really isn't.", "r²SCAN puts the filled 5f levels of americium too high and the empty ones too low, so the real gap may be much wider than r²SCAN's, as it was by 1.5 to 2 eV in our tests of three dioxides.", "The ground state's band edges weren't searched for again with spin–orbit coupling, so its gap with that may be too wide. The ground state's two gaps alone don't show whether spin–orbit coupling has inverted the bands.", "With spin–orbit coupling a gap in r²SCAN+rVV10 is usually too narrow, unless the bands are inverted, so it needn't be nearer the real one than the gap without.", "r²SCAN+rVV10 can choose the wrong magnetic order, or give one to a crystal that really has none."], "caution": "Some of these results are doubtful; see the notes after them.", "values": {"electron_mass_mₑ": 21, "electron_masses_by_direction_mₑ": {"in the ab plane": "over 50", "along c": 8.2}, "electron_density_of_states_mass_mₑ": 11, "effective_density_of_conduction_states_at_300_K_per_cm3": 8.6e+20, "distance_to_the_next_conduction_band_of_its_spin_eV": 0.0, "hole_mass_mₑ": 3.2, "hole_masses_by_direction_mₑ": {"in the ab plane": 6.9, "along c": 1.5}, "hole_density_of_states_mass_mₑ": 2.8, "effective_density_of_valence_states_at_300_K_per_cm3": 1.1e+20, "distance_to_the_next_valence_band_of_its_spin_eV": 0.03}, "structure": {"cell": {"a": 7.049, "c": 10.832}, "sites": [["Rb", "4d", 0, 0.5, 0.25], ["Am", "2a", 0, 0, 0], ["Cl", "4e", 0, 0, 0.2443], ["Cl", "8h", 0.2102, 0.2963, 0]], "relaxed_in": "r²SCAN+rVV10", "starting_structure": "a guess, made by putting other elements into another crystal's structure, with its cell estimated from like compounds, by learned potentials and a fit to DFT's volumes"}, "ground_state": {"method": "r²SCAN+rVV10", "program": "dft", "energy_above_hull_meV_per_atom": 14, "magnetic_order": "antiferromagnetic"}, "notes_on_the_results": {"notes": ["Spin–orbit coupling, which is left out, takes much of r²SCAN+rVV10's gap, so the real masses may be far from these, and even several times lighter.", "Electrons: 81 mₑ in the ab plane and 8.24 along c, with a harmonic mean of 20.5. Their density-of-states mass, with all bands and valleys, is 10.5 mₑ. At the edge's own wavevector, the next band of its spin lies 0.08 eV higher. Among the states within 0.1 eV of the edge, that vertical distance falls to zero.", "The gap of these bands, 0.63 eV, is well under HSE06's, 1.82, so their edges may be other states than the real ones, or have other shapes.", "The remaining notes are on the crystal's structure and ground state.", "The crystal's relaxation began in space group C2/m with 9 atoms in the primitive cell, and ended within 0.03 Å of the higher symmetry of space group I4/m.", "The ground state's moments on americium are the spins alone, without the orbital moments that spin–orbit coupling brings. The real moments on americium, and their order, may be quite different, or they may vanish."], "on_the_method": {"known_error": "We have no test on magnets or on bands as narrow as its electrons' and holes', whose masses depend strongly on the functional, and whose real carriers often hop as small polarons."}}, "run_times": {"this_property": ["r²SCAN+rVV10 single point with band energies, 9 runs (36 atoms, 64 k-points, spin-polarised): from 3.2 min (bands at 1 k-point) to 13 min (bands at 160 k-points) on 16 vCPUs (Intel Xeon), summing to 78 min.", "BoltzTraP2, band interpolation and Boltzmann transport (36 atoms, 12 bands, 214 irreducible k-points): 4 s on 4 vCPUs (AMD EPYC).", "Together these used 21 vCPU-hours."]}}